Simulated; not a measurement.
{"material": "Rh(001) on MgTiO₃(10−14) (ilmenite structure)", "family": "metal films on oxides and halides", "design": {"metal": "Rh(001)", "substrate": "MgTiO3(10-14)"}, "interface": "Rh(001) on MgTiO₃(10−14) (ilmenite structure)", "metal_structure": "fcc", "model": "A clean film on a clean face, at 0 K. It is strained to a common cell with at least six of its atoms to a layer, and never to a smaller one or a multiple of that, even where the two lattices match, so it usually meets the face at many different sites. The work of adhesion is the work to part them, or twice the metal's surface energy if that is less. The contact angle follows from it by the Young–Dupré equation.", "method": "r²SCAN+rVV10 with PAW at 450 eV, in the DFT code. The learned potential PET-MAD searched for the face's reconstruction and the film's placing, and DFT relaxed the lowest that it found, with the ceramic's lower half held and the film's outer layers rigid. There is no dipole correction. Each material's crystal and surface energy, and an insulator's band edges, were calculated once beforehand, and aren't among this design's timed runs.", "check_against_measurements": {"summary": "The work of adhesion was compared with published wetting, mostly read at second hand (Harding 1970, Ogino 1973, Li 1992, Gladkikh 2015, and others). Nearly all is of liquid drops, whose works were divided by 0.78, the median ratio of the liquids' measured tensions to the calculated surface energies. On 46 pairs, changes were 0.73 J/m² off, against 0.84 for predicting none, but changes of substrate alone were no better than predicting none, and Fe, Co and Ni on silica came out about 1 J/m² too low. So the least change is supported only for a change of metal. A single contact angle, fitted to all pairs, does better, at 0.60. Pairs that reacted in the laboratory were left out, though some are allowed here, such as Ti on MgO. The angle was not scored, and the height and the barrier are unchecked. Three pairs that were found later, on Y₂O₃ and BaTiO₃, were missed by 0.4 to 0.6 J/m², and leave those figures nearly as they are. Only 16 of the listed crystals were compared, so the rest are unchecked, as are films of Sb, Bi and compounds.", "properties": {"work of adhesion": {"bar": "missed, with an error in a change of 0.73 J/m² where at most 0.45 was allowed, and 73% of signs right where 80% were needed", "least_change_taken_as_resolved": "0.8 J/m²"}}, "failed": {"a work of adhesion's change between two substrates": "an error in a change of 0.68 J/m², against a bar of 0.45 and 0.60 for predicting no change"}}, "warnings": ["There is no Hubbard U, and no spin unless the metal is a magnet, so electrons that pass to the oxide's cations are poorly described."], "work_of_adhesion_J_per_m2": 1.38, "work_to_part_J_per_m2": 1.38, "work_to_part_before_sides_relax_J_per_m2": 1.82, "work_to_part_by_PET_MAD_J_per_m2": 0.79, "given_back_as_sides_relax_J_per_m2": {"film": 0.09, "ceramic": 0.35}, "contact_angle_degrees": 123, "metal_surface_energy_J_per_m2": 3.08, "ceramic_surface_energy_mean_of_both_faces_J_per_m2": 1.35, "first_layer_above_highest_ceramic_atom_angstrom": 1.56, "first_layer_to_nearest_ceramic_atom": {"Rh–O": {"least_angstrom": 2.01, "mean_angstrom": 2.59, "film_atoms": 16, "film_atoms_near_the_least": 9, "near_means_within_angstrom": 0.35}, "Rh–Mg": {"least_angstrom": 2.76, "mean_angstrom": 3.39, "film_atoms": 16, "film_atoms_near_the_least": 4, "near_means_within_angstrom": 0.35}, "Rh–Ti": {"least_angstrom": 2.66, "mean_angstrom": 3.43, "film_atoms": 16, "film_atoms_near_the_least": 2, "near_means_within_angstrom": 0.35}}, "in_the_top_angstrom_of_a_cell_of_the_bare_face": "3 O and 1 Ti", "area_angstrom2": 112.4, "film_principal_strains": [-0.0015, -0.0196], "angle_as_laid_between_film_shortest_in_plane_bond_and_face_shortest_repeat_degrees": 44.5, "k_mesh": [4, 2, 1], "electron_barrier_with_HSE06_edges_eV": 1.62, "ceramic_HSE06_gap_on_its_mesh_eV": 5.34, "barrier_range_over_the_middle_atoms_eV": 0.21, "barrier_definition": "The bulk's HSE06 conduction edge, lined up on the electrostatic potential at the slab's middle atoms, less the slab's r²SCAN+rVV10 Fermi level. The range is the span of those atoms' line-ups. That span is between single sites of a thin, relaxed slab, and isn't the mean's error. In 173 test designs the innermost atoms alone moved the mean by at most about 0.25 eV.", "bulk_HSE06_and_r2SCAN_edges_seconds_on_16_CPUs": 20, "crystals": ["MgTiO₃ is indexed in R-3, with a = 5.043 Å, c = 13.833 Å, as DFT relaxed it. It started from the Crystallography Open Database's entry 9003758, which PET-MAD relaxed first."], "structure_relaxed_by_PET_MAD": {"cell_angstrom": [[-6.145, 4.172, 0.0], [-8.499, -12.517, 0.0], [0.0, 0.0, 28.862]], "elements": ["O", "O", "O", "O", "O", "O", "O", "O", "O", "Mg", "Mg", "Mg", "Ti", "Ti", "Ti", "Ti", "Ti", "Ti", "Mg", "Mg", "Mg", "O", "O", "O", "O", "O", "O", "O", "O", "O", "O", "O", "O", "O", "O", "O", "O", "O", "O", "Mg", "Mg", "Mg", "Ti", "Ti", "Ti", "Ti", "Ti", "Ti", "Mg", "Mg", "Mg", "O", "O", "O", "O", "O", "O", "O", "O", "O", "O", "O", "O", "O", "O", "O", "O", "O", "O", "Mg", "Mg", "Mg", "Ti", "Ti", "Ti", "Ti", "Ti", "Ti", "Mg", "Mg", "Mg", "O", "O", "O", "O", "O", "O", "O", "O", "O", "O", "O", "O", "O", "O", "O", "O", "O", "O", "Mg", "Mg", "Mg", "Ti", "Ti", "Ti", "Ti", "Ti", "Ti", "Mg", "Mg", "Mg", "O", "O", "O", "O", "O", "O", "O", "O", "O", "Rh", "Rh", "Rh", "Rh", "Rh", "Rh", "Rh", "Rh", "Rh", "Rh", "Rh", "Rh", "Rh", "Rh", "Rh", "Rh", "Rh", "Rh", "Rh", "Rh", "Rh", "Rh", "Rh", "Rh", "Rh", "Rh", "Rh", "Rh", "Rh", "Rh", "Rh", "Rh", "Rh", "Rh", "Rh", "Rh", "Rh", "Rh", "Rh", "Rh", "Rh", "Rh", "Rh", "Rh", "Rh", "Rh", "Rh", "Rh", "Rh", "Rh", "Rh", "Rh", "Rh", "Rh", "Rh", "Rh", "Rh", "Rh", "Rh", "Rh", "Rh", "Rh", "Rh", "Rh"], "positions_angstrom": [[-6.6, -5.894, 5.5], [-3.767, -1.721, 5.5], [-9.433, -10.066, 5.5], [-9.296, -5.127, 6.184], [-6.463, -0.955, 6.184], [-12.129, -9.3, 6.184], [-4.207, -4.221, 6.15], [-1.374, -0.049, 6.15], [-7.04, -8.394, 6.15], [-11.251, -4.447, 6.618], [-8.418, -0.275, 6.618], [-14.084, -8.62, 6.618], [-8.094, -6.502, 6.478], [-5.261, -2.33, 6.478], [-10.927, -10.675, 6.478], [-5.502, -5.304, 6.797], [-2.669, -1.131, 6.797], [-8.335, -9.476, 6.797], [-8.574, -3.455, 7.056], [-5.741, 0.718, 7.056], [-11.407, -7.627, 7.056], [-6.582, -3.632, 7.119], [-3.748, 0.54, 7.119], [-9.414, -7.805, 7.119], [-10.54, -2.712, 7.176], [-7.707, 1.461, 7.176], [-13.373, -6.884, 7.176], [-7.184, -6.106, 8.0], [-4.351, -1.933, 8.0], [-10.017, -10.278, 8.0], [-8.418, -1.578, 8.139], [-5.585, 2.595, 8.139], [-11.251, -5.75, 8.139], [-4.951, -4.915, 8.873], [-2.118, -0.743, 8.873], [-7.784, -9.088, 8.873], [-8.975, -4.065, 8.94], [-6.142, 0.107, 8.94], [-11.808, -8.238, 8.94], [-6.964, -4.394, 9.203], [-4.131, -0.222, 9.203], [-9.797, -8.567, 9.203], [-10.104, -2.263, 9.178], [-7.271, 1.909, 9.178], [-12.937, -6.436, 9.178], [-10.235, -5.245, 9.631], [-7.402, -1.072, 9.631], [-4.57, 3.1, 9.631], [-7.176, -7.305, 9.638], [-4.343, -3.133, 9.638], [-10.009, -11.478, 9.638], [-11.334, -3.472, 9.895], [-8.5, 0.7, 9.895], [-14.166, -7.645, 9.895], [-6.386, -2.596, 9.95], [-3.553, 1.576, 9.95], [-9.219, -6.769, 9.95], [-9.06, -1.806, 10.678], [-6.227, 2.367, 10.678], [-11.893, -5.978, 10.678], [-7.022, -5.563, 10.856], [-4.19, -1.39, 10.856], [-9.855, -9.735, 10.856], [-9.685, -4.785, 11.598], [-6.856, -0.612, 11.607], [-12.526, -8.956, 11.617], [-4.746, -3.886, 11.63], [-1.912, 0.284, 11.632], [-7.593, -8.063, 11.637], [-11.738, -4.22, 11.861], [-8.899, -0.062, 11.888], [-6.069, 4.11, 11.894], [-8.674, -6.305, 11.927], [-5.836, -2.125, 11.923], [-11.513, -10.48, 11.925], [-6.006, -5.064, 12.319], [-3.152, -0.912, 12.328], [-8.854, -9.24, 12.344], [-9.069, -2.982, 12.311], [-6.246, 1.194, 12.322], [-11.911, -7.154, 12.328], [-7.083, -3.319, 12.641], [-4.257, 0.834, 12.614], [-9.923, -7.487, 12.667], [-4.98, -6.593, 12.623], [-2.133, -2.435, 12.642], [-7.824, -10.775, 12.696], [-7.654, -5.825, 13.43], [-4.827, -1.662, 13.444], [-10.474, -9.981, 13.426], [-8.913, -1.249, 13.562], [-6.105, 2.931, 13.569], [-11.729, -5.414, 13.51], [-5.513, -4.64, 14.335], [-2.659, -0.475, 14.336], [-8.335, -8.782, 14.373], [-9.473, -3.731, 14.289], [-6.639, 0.388, 14.363], [-12.316, -7.895, 14.384], [-7.524, -4.05, 14.585], [-4.661, 0.12, 14.562], [-10.329, -8.152, 14.656], [-4.447, -6.174, 14.564], [-1.603, -2.025, 14.618], [-7.289, -10.336, 14.624], [-10.75, -4.917, 14.985], [-7.917, -0.789, 15.082], [-5.034, 3.343, 15.062], [-7.657, -7.044, 15.114], [-4.854, -2.916, 15.075], [-2.021, 1.291, 15.051], [-5.679, -7.351, 15.254], [-2.855, -3.219, 15.218], [-8.526, -11.452, 15.423], [-6.884, -2.343, 15.428], [-3.998, 1.888, 15.196], [-9.616, -6.367, 15.383], [-9.558, -1.603, 16.052], [-6.703, 2.653, 16.072], [-12.299, -5.597, 15.973], [-17.102, -7.439, 17.78], [-14.558, -6.916, 17.569], [-19.18, -10.528, 17.744], [-16.634, -10.03, 17.695], [-13.931, -9.504, 17.703], [-17.494, -4.86, 17.66], [-21.363, -13.712, 17.643], [-18.761, -13.114, 17.698], [-16.119, -12.655, 17.762], [-19.675, -7.985, 17.712], [-23.453, -16.827, 17.684], [-20.854, -16.273, 17.664], [-18.218, -15.776, 17.652], [-21.71, -11.1, 17.523], [-20.397, -18.993, 17.726], [-23.934, -14.239, 17.467], [-18.625, -6.38, 19.57], [-15.994, -5.873, 19.56], [-20.739, -9.528, 19.567], [-18.13, -9.0, 19.58], [-15.537, -8.473, 19.575], [-12.955, -7.961, 19.54], [-22.853, -12.652, 19.484], [-20.271, -12.138, 19.516], [-17.669, -11.605, 19.569], [-15.068, -11.087, 19.585], [-25.0, -15.782, 19.53], [-22.413, -15.253, 19.535], [-19.805, -14.745, 19.54], [-17.177, -14.227, 19.564], [-21.91, -17.858, 19.542], [-19.272, -17.332, 19.509], [-17.077, -7.436, 21.468], [-14.479, -6.915, 21.468], [-19.202, -10.566, 21.468], [-16.603, -10.044, 21.468], [-14.005, -9.523, 21.468], [-17.551, -4.829, 21.468], [-21.327, -13.695, 21.468], [-18.728, -13.174, 21.468], [-16.129, -12.652, 21.468], [-19.676, -7.958, 21.468], [-23.451, -16.824, 21.468], [-20.853, -16.303, 21.468], [-18.254, -15.781, 21.468], [-21.801, -11.087, 21.468], [-20.379, -18.911, 21.468], [-23.925, -14.217, 21.468], [-18.614, -6.393, 23.362], [-16.015, -5.872, 23.362], [-20.738, -9.523, 23.362], [-18.14, -9.001, 23.362], [-15.541, -8.48, 23.362], [-12.942, -7.958, 23.362], [-22.863, -12.652, 23.362], [-20.264, -12.13, 23.362], [-17.666, -11.609, 23.362], [-15.067, -11.087, 23.362], [-24.988, -15.781, 23.362], [-22.389, -15.26, 23.362], [-19.79, -14.738, 23.362], [-17.192, -14.217, 23.362], [-21.915, -17.868, 23.362], [-19.316, -17.346, 23.362]]}, "structure_relaxed_by_DFT": {"cell_angstrom": [[-6.145, 4.172, 0.0], [-8.499, -12.517, 0.0], [0.0, 0.0, 28.862]], "elements": ["O", "O", "O", "O", "O", "O", "O", "O", "O", "Mg", "Mg", "Mg", "Ti", "Ti", "Ti", "Ti", "Ti", "Ti", "Mg", "Mg", "Mg", "O", "O", "O", "O", "O", "O", "O", "O", "O", "O", "O", "O", "O", "O", "O", "O", "O", "O", "Mg", "Mg", "Mg", "Ti", "Ti", "Ti", "Ti", "Ti", "Ti", "Mg", "Mg", "Mg", "O", "O", "O", "O", "O", "O", "O", "O", "O", "O", "O", "O", "O", "O", "O", "O", "O", "O", "Mg", "Mg", "Mg", "Ti", "Ti", "Ti", "Ti", "Ti", "Ti", "Mg", "Mg", "Mg", "O", "O", "O", "O", "O", "O", "O", "O", "O", "O", "O", "O", "O", "O", "O", "O", "O", "O", "Mg", "Mg", "Mg", "Ti", "Ti", "Ti", "Ti", "Ti", "Ti", "Mg", "Mg", "Mg", "O", "O", "O", "O", "O", "O", "O", "O", "O", "Rh", "Rh", "Rh", "Rh", "Rh", "Rh", "Rh", "Rh", "Rh", "Rh", "Rh", "Rh", "Rh", "Rh", "Rh", "Rh", "Rh", "Rh", "Rh", "Rh", "Rh", "Rh", "Rh", "Rh", "Rh", "Rh", "Rh", "Rh", "Rh", "Rh", "Rh", "Rh", "Rh", "Rh", "Rh", "Rh", "Rh", "Rh", "Rh", "Rh", "Rh", "Rh", "Rh", "Rh", "Rh", "Rh", "Rh", "Rh", "Rh", "Rh", "Rh", "Rh", "Rh", "Rh", "Rh", "Rh", "Rh", "Rh", "Rh", "Rh", "Rh", "Rh", "Rh", "Rh"], "positions_angstrom": [[-6.6, -5.894, 5.5], [-3.767, -1.721, 5.5], [-9.433, -10.066, 5.5], [-9.296, -5.127, 6.184], [-6.463, -0.955, 6.184], [-12.129, -9.3, 6.184], [-4.207, -4.221, 6.15], [-1.374, -0.049, 6.15], [-7.04, -8.394, 6.15], [-11.251, -4.447, 6.618], [-8.418, -0.275, 6.618], [-14.084, -8.62, 6.618], [-8.094, -6.502, 6.478], [-5.261, -2.33, 6.478], [-10.927, -10.675, 6.478], [-5.502, -5.304, 6.797], [-2.669, -1.131, 6.797], [-8.335, -9.476, 6.797], [-8.574, -3.455, 7.056], [-5.741, 0.718, 7.056], [-11.407, -7.627, 7.056], [-6.582, -3.632, 7.119], [-3.748, 0.54, 7.119], [-9.414, -7.805, 7.119], [-10.54, -2.712, 7.176], [-7.707, 1.461, 7.176], [-13.373, -6.884, 7.176], [-7.184, -6.106, 8.0], [-4.351, -1.933, 8.0], [-10.017, -10.278, 8.0], [-8.418, -1.578, 8.139], [-5.585, 2.595, 8.139], [-11.251, -5.75, 8.139], [-4.951, -4.915, 8.873], [-2.118, -0.743, 8.873], [-7.784, -9.088, 8.873], [-8.975, -4.065, 8.94], [-6.142, 0.107, 8.94], [-11.808, -8.238, 8.94], [-6.964, -4.394, 9.203], [-4.131, -0.222, 9.203], [-9.797, -8.567, 9.203], [-10.104, -2.263, 9.178], [-7.271, 1.909, 9.178], [-12.937, -6.436, 9.178], [-10.235, -5.245, 9.631], [-7.402, -1.072, 9.631], [-4.57, 3.1, 9.631], [-7.176, -7.305, 9.638], [-4.343, -3.133, 9.638], [-10.009, -11.478, 9.638], [-11.334, -3.472, 9.895], [-8.5, 0.7, 9.895], [-14.166, -7.645, 9.895], [-6.386, -2.596, 9.95], [-3.553, 1.576, 9.95], [-9.219, -6.769, 9.95], [-9.06, -1.806, 10.678], [-6.227, 2.367, 10.678], [-11.893, -5.978, 10.678], [-7.022, -5.563, 10.856], [-4.19, -1.39, 10.856], [-9.855, -9.735, 10.856], [-9.688, -4.781, 11.581], [-6.858, -0.607, 11.589], [-12.526, -8.948, 11.6], [-4.745, -3.887, 11.611], [-1.911, 0.285, 11.615], [-7.593, -8.063, 11.623], [-11.743, -4.225, 11.878], [-8.904, -0.065, 11.914], [-6.073, 4.113, 11.902], [-8.675, -6.305, 11.927], [-5.834, -2.122, 11.925], [-11.511, -10.475, 11.924], [-5.997, -5.063, 12.315], [-3.148, -0.907, 12.327], [-8.843, -9.246, 12.349], [-9.07, -2.982, 12.311], [-6.243, 1.19, 12.323], [-11.916, -7.152, 12.342], [-7.086, -3.315, 12.62], [-4.258, 0.838, 12.592], [-9.924, -7.48, 12.656], [-4.988, -6.6, 12.609], [-2.135, -2.437, 12.619], [-7.826, -10.776, 12.684], [-7.655, -5.816, 13.415], [-4.828, -1.657, 13.426], [-10.477, -9.977, 13.409], [-8.922, -1.258, 13.555], [-6.111, 2.932, 13.544], [-11.728, -5.418, 13.516], [-5.5, -4.627, 14.303], [-2.659, -0.476, 14.307], [-8.33, -8.784, 14.348], [-9.47, -3.731, 14.265], [-6.63, 0.394, 14.331], [-12.311, -7.875, 14.376], [-7.513, -4.035, 14.553], [-4.659, 0.132, 14.557], [-10.329, -8.151, 14.639], [-4.432, -6.154, 14.548], [-1.602, -2.028, 14.591], [-7.277, -10.335, 14.642], [-10.728, -4.902, 14.979], [-7.888, -0.779, 15.087], [-5.041, 3.349, 15.035], [-7.658, -7.039, 15.066], [-4.841, -2.907, 15.062], [-2.03, 1.285, 15.022], [-5.681, -7.329, 15.245], [-2.849, -3.235, 15.175], [-8.533, -11.468, 15.381], [-6.872, -2.351, 15.396], [-3.995, 1.9, 15.161], [-9.615, -6.367, 15.366], [-9.544, -1.659, 16.049], [-6.698, 2.656, 16.05], [-12.317, -5.494, 15.986], [-17.088, -7.427, 17.723], [-14.545, -6.929, 17.506], [-19.18, -10.535, 17.711], [-16.649, -10.031, 17.607], [-13.907, -9.516, 17.642], [-17.492, -4.851, 17.639], [-21.344, -13.692, 17.619], [-18.736, -13.096, 17.634], [-16.098, -12.651, 17.685], [-19.657, -7.992, 17.67], [-23.451, -16.83, 17.658], [-20.842, -16.276, 17.538], [-18.202, -15.803, 17.587], [-21.702, -11.085, 17.491], [-20.37, -19.017, 17.673], [-23.902, -14.229, 17.432], [-18.619, -6.39, 19.523], [-15.977, -5.874, 19.508], [-20.732, -9.523, 19.513], [-18.105, -8.991, 19.535], [-15.522, -8.474, 19.519], [-12.946, -7.957, 19.501], [-22.849, -12.652, 19.452], [-20.263, -12.142, 19.482], [-17.642, -11.604, 19.519], [-15.059, -11.085, 19.524], [-24.977, -15.771, 19.5], [-22.386, -15.263, 19.48], [-19.792, -14.752, 19.478], [-17.169, -14.231, 19.497], [-21.891, -17.855, 19.481], [-19.272, -17.33, 19.466], [-17.063, -7.433, 21.417], [-14.465, -6.912, 21.417], [-19.188, -10.563, 21.417], [-16.589, -10.041, 21.417], [-13.991, -9.52, 21.417], [-17.537, -4.826, 21.417], [-21.313, -13.692, 21.417], [-18.714, -13.17, 21.417], [-16.115, -12.649, 21.417], [-19.662, -7.955, 21.417], [-23.437, -16.821, 21.417], [-20.839, -16.3, 21.417], [-18.24, -15.778, 21.417], [-21.787, -11.084, 21.417], [-20.365, -18.908, 21.417], [-23.911, -14.214, 21.417], [-18.6, -6.39, 23.311], [-16.001, -5.869, 23.311], [-20.724, -9.52, 23.311], [-18.126, -8.998, 23.311], [-15.527, -8.476, 23.311], [-12.928, -7.955, 23.311], [-22.849, -12.649, 23.311], [-20.25, -12.127, 23.311], [-17.652, -11.606, 23.311], [-15.053, -11.084, 23.311], [-24.974, -15.778, 23.311], [-22.375, -15.257, 23.311], [-19.776, -14.735, 23.311], [-17.178, -14.214, 23.311], [-21.901, -17.864, 23.311], [-19.302, -17.343, 23.311]]}, "run_times": ["search of a film's placings with PET-MAD (184 atoms): 171 s on 16 vCPUs (AMD EPYC).", "r²SCAN+rVV10 relaxation of a slab, 5 runs (64 to 184 atoms): 55 to 684 s each on 16 vCPUs (AMD EPYC, Intel Xeon).", "r²SCAN+rVV10 levels of a slab (184 atoms): 163 s on 16 vCPUs (AMD EPYC)."]}